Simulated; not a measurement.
{"formula": "HfO2", "space_group": "Pca2_1", "property": "point defect", "of": {"defect": "C on O's site", "site": ["O", "4a", 0.2321, 0.9611, 0.7499]}, "method": {"name": "DD-RSH-CAM supercell at one k-point, with the atoms relaxed from where r²SCAN left them after a search in PBEsol, and corrected for its size, with r²SCAN's changes of energy in a larger supercell of 192 atoms", "program": "VASP 6.6.1, with our DFT code for the band gap and the permittivities, and pydefect 0.10.1 for the correction", "known_error": "Four deep acceptors' levels were 0.4 to 1.2 eV deeper than measured; those tests had no larger supercell and no relaxation in the hybrid."}, "notes": ["The remaining notes are on the crystal's structure and ground state.", "The gap in r²SCAN is typically 20 to 30% too narrow, by our tests."], "caution": "Some of these results are doubtful; see the notes after them.", "values": {"host_band_gap_eV": 7.19, "stable_charges": null, "transition_levels": [{"charges": "+4/+1", "above_valence_band_eV": null, "below_conduction_band_eV": null}, {"charges": "+1/-2", "above_valence_band_eV": null, "below_conduction_band_eV": null}]}, "structure": {"cell": {"a": 5.247, "b": 5.031, "c": 5.06}, "sites": [["Hf", "4a", 0.0325, 0.233, 0], ["O", "4a", 0.133, 0.43, 0.3602], ["O", "4a", 0.2321, 0.9611, 0.7499]], "relaxed_in": "r²SCAN", "starting_structure": "a calculated one from the Materials Project"}, "ground_state": {"method": "r²SCAN", "program": "our DFT code", "energy_above_hull_meV_per_atom": 20, "magnetic_order": "none"}, "notes_on_the_results": {"notes": ["Charges from +4 to −2 were calculated, in a supercell of 96 atoms whose images lie 10.5 Å apart. There, at one mean-value k-point, away from Γ, VASP relaxed 98 defect structures with PBEsol, and then, with r²SCAN, the best at each charge that the defect held. A relaxation stops, often at its first step in the second functional, once it is predicted to gain under 4 meV more in the first or 8 meV in the second, and that gain is counted. One that runs out of steps may have up to 50 meV left. The size correction (after Kumagai and Oba) uses a static permittivity of 19 to 24 by axis. Each of two sites of O had its own search through the charges. The numbers here are for the site O2, on which the defect costs least in r²SCAN, to within 0.05 eV, at a charge of +1.", "VASP then relaxed the perfect cell and eight of the defect's structures in DD-RSH-CAM, on the same lattice. The perfect cell's atoms moved by up to 0.05 Å, which gained 0.15 eV, and the defect's structures were given the same moves beforehand. The valence-band top is the perfect cell's highest level, moved by r²SCAN's step from its k-point to the true top. The gap of 7.19 eV is DD-RSH-CAM's by our DFT code on r²SCAN's structure, plus the 0.07 eV by which relaxing widened it at the cell's k-point. These values leave out spin–orbit coupling, which narrows the ground state's gap by 0.05 eV. DD-RSH-CAM's share of exact exchange falls from 100% at short range to 21% at long range, which is the inverse of the crystal's electronic permittivity, and is half way between at 0.3 Å. Where a band edge is made of d levels whose shell isn't full, DD-RSH-CAM's gap can be far too wide: by 1 to 3 eV in the monoxides from MnO to NiO (Liu et al., 2020, J. Phys.: Condens. Matter 32, 015502). In our tests it is 0.7 eV too wide in TiO₂, whose shell is empty, and in LiCoO₂, whose cobalt has no moment, it is 6.5 eV where HSE06 gives 4.2.", "The study in r²SCAN has these doubts. The closed shell at a charge of +2 came out unstable beside a stable open one, from whose structure it wasn't started. So a lower form or spin of it may have been missed, and its energy and levels aren't settled. The closed shell at a charge of 0 came out unstable beside a stable open one, from whose structure it wasn't started. So a lower form or spin of it may have been missed, and its energy and levels aren't settled. That charge may be the lowest in mid-gap, so the energy there isn't settled. The hybrid started only from its structures, so a level beside a charge of +2 and 0 isn't settled here either.", "With r²SCAN, VASP also relaxed the states that are stable or nearly so in a larger supercell, of 192 atoms whose images lie 14.3 Å apart, and corrected them likewise. That changed their energies by +0.13 eV at +4, +0.12 eV at +3, +0.07 eV at +2, +0.04 eV at +1, −0.02 eV at 0, −0.02 eV at −1 and −0.01 eV at −2. DD-RSH-CAM wasn't run in that cell, and its energies at those charges are given the same changes.", "As the Fermi level rises through the gap, the defect's charge seems to go from +4 to +1, then −2. (+4/+1) isn't settled, and came out 3.64 eV above the valence-band top and 3.55 eV below the conduction-band bottom. It takes more than one electron at once (negative U), and there the charge +3 lies 0.53 eV higher and +2 lies 0.23 eV higher. (+1/−2) isn't settled, and came out 3.73 eV above the valence-band top and 3.46 eV below the conduction-band bottom. It takes more than one electron at once (negative U), and there the charge 0 lies 0.25 eV higher and −1 lies 0.01 eV higher.", "Counting from the valence-band top, the study from r²SCAN's energies, in HSE06's gap of 6.1 eV, has (+4/+1) at 2.68 eV; (+1/−1) at 2.90 eV; (−1/−2) at 3.07 eV. That puts (+4/+1) 3.40 eV, (+1/−1) 3.18 eV and (−1/−2) 3.01 eV below HSE06's conduction-band bottom. Not all of that study's levels are settled.", "At a charge of −2, it has 4 Hf at 2.08 to 2.14 Å and 3 O at 2.63 to 2.67 Å, where O had 4 Hf at 2.10 to 2.29 Å and 3 O at 2.54 Å. At a charge of +1, with one unpaired electron and 50% of the atoms' spin on one C, it has 2 O at 1.44 to 2.57 Å and 2 Hf at 2.23 Å, where O had 4 Hf at 2.10 to 2.29 Å and 3 O at 2.54 Å (of which 2 Hf are now 2.34 to 2.50 Å away and 1 O is now 2.81 Å away), and lies 0.4 Å off the site. At a charge of +4, it has 3 O at 1.40 to 1.44 Å and 1 Hf at 2.19 Å, where O had 4 Hf at 2.10 to 2.29 Å and 3 O at 2.54 Å (of which 3 Hf are now 2.60 to 3.69 Å away and 2 O are now 3.18 to 3.66 Å away), and lies 1.4 Å off the site, and one O atom has moved 1.2 Å towards the defect's site.", "At a charge of +2 it can rearrange, but the best such structure that was found misses being stable by 0.23 eV where it comes nearest: it has 2 O at 1.46 to 1.51 Å and 2 Hf at 2.27 to 2.30 Å, where O had 4 Hf at 2.10 to 2.29 Å and 3 O at 2.54 Å (of which 2 Hf are now 2.33 to 3.34 Å away and 2 O are now 3.04 to 3.22 Å away), and lies 1.0 Å off the site.", "The defect's own relaxation in DD-RSH-CAM gained 0.14 eV at +4, 0.13 eV at +3, 0.10 eV at +2, 0.06 eV at +1, 0.04 eV at 0, 0.03 eV at −1 and 0.03 eV at −2.", "The following capture's numbers are only for information, and aren't settled, since one of its two states isn't counted as stable. At a charge of −2 the defect can capture a hole from the valence-band top, which frees 3.71 eV. The atoms then move, by 2.9 amu^½ Å in mass-weighted distance, and give 1.06 eV to phonons, so the emission peaks at 2.65 eV. Of that relaxation, 0.33 eV is the correction for the cell's size, mostly for the ions' polarisation beyond it. The motion and its forces are only those within the cell. By the forces that set off that motion, the phonons' mean energy is 56 meV, and so the Huang–Rhys factor is 19. That makes the band 0.58 eV wide at half its height in the cold, and 0.65 eV at 300 K. The two states' parabolas cross 1.6 eV up, which is the classical barrier to capture without light. Any error in DD-RSH-CAM's gap passes into these energies. This capture is at the level (−1/−2), 3.71 eV above the valence-band top and 3.48 eV below the conduction-band bottom. That isn't among the levels above, since the state at a charge of −1 misses being stable by 0.01 eV where it comes nearest. In that state, with one unpaired electron and 51% of the atoms' spin on one C, it has 4 Hf at 2.13 to 2.22 Å and 3 O at 2.53 to 2.68 Å, where O had 4 Hf at 2.10 to 2.29 Å and 3 O at 2.54 Å.", "The levels on the other site are only for information, and are from r²SCAN's energies in the first supercell, counted from HSE06's valence-band top. On O1 it costs 0.03 eV more in mid-gap, and has (+4/+3) at 2.36 eV; (+3/+2) at 2.67 eV; (+2/+1) at 2.75 eV; (+1/−1) at 2.91 eV; (−1/−2) at 3.37 eV.", "No charge more positive than +4 was calculated, though it may reach one, so a level may be missing. Only the nearest neighbours are listed, so longer bonds may be left out. An element's sites are numbered in the order in which the structure lists them.", "The remaining notes are on the crystal's structure and ground state.", "The crystal lies 20 meV per atom above another structure of this formula, a measured one (COD 1528988) in space group P2_1/c."]}, "run_times": {"this_property": ["Our DFT code, r²SCAN DFPT permittivity and Born charges with their ground state (12 atoms, 96 k-points, further k-points of its own for the field's response): 10 s on 16 vCPUs (AMD EPYC).", "Our DFT code, RPA@r²SCAN dielectric matrix at one q-point with its ground state (12 atoms, 4 k-points, 1,199 empty bands, 150 eV screening cutoff): 20 s on 16 vCPUs (AMD EPYC).", "Our DFT code, DD-RSH-CAM single point (12 atoms, 36 k-points): 30 s on 16 vCPUs (AMD EPYC).", "Our DFT code, DD-RSH-CAM's screened stand-in single point with band energies (12 atoms, 36 k-points, bands at 10 k-points): 87 s on 16 vCPUs (AMD EPYC).", "Our DFT code, r²SCAN single point (12 atoms, 96 k-points): 13 s on 4 vCPUs (AMD EPYC).", "Our DFT code, HSE06 single point with band energies (12 atoms, 36 k-points, bands at 10 k-points): 60 s on 16 vCPUs (AMD EPYC).", "Our DFT code, r²SCAN single point with band energies (12 atoms, 128 k-points, bands at 4 k-points): 17 s on 4 vCPUs (AMD EPYC).", "Our DFT code, r²SCAN DFPT Γ-point phonons, permittivity and Born charges with their ground state (12 atoms, 96 k-points, further k-points of its own for the field's response): 32 s on 16 vCPUs (AMD EPYC).", "pydefect, finite-size charge corrections, 113 runs: 2 to 4 s each on 4 vCPUs, summing to 4.1 min.", "Its runs, timed or not, include those on the perfect crystal, and the semilocal search for the defect's structures."]}}